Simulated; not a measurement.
{"formula": "SrCo2Ge2", "space_group": "I4/mmm", "property": "phonon-limited electrical resistivity", "method": {"name": "An attempt at harmonic phonons and their coupling to each spin's electrons by linear response in PBEsol, without spin–orbit coupling", "program": "dft", "known_error": "It leaves out magnons and disorder of the spins, and in our tests it gave 0.24 to 0.79 times the measured resistivities of seven magnets that are ordered at 300 K, and Fe's current a polarisation of 21%, against 77% measured in a film (arXiv:2412.20531)."}, "notes": ["It's in PBEsol since the DFT code's linear response in r²SCAN doesn't take magnets.", "The remaining notes are on the crystal's structure and ground state.", "r²SCAN can give a metal moments that are too large, or that the real one lacks, and can choose the wrong order."], "caution": "The crystal's structure or ground state is in some doubt; see the notes after the results.", "structure": {"cell": {"a": 4.095, "c": 10.686}, "sites": [["Sr", "2a", 0, 0, 0], ["Co", "4d", 0, 0.5, 0.25], ["Ge", "4e", 0, 0, 0.3599]], "relaxed_in": "r²SCAN", "starting_structure": "a calculated one from the Materials Project"}, "values": {"resistivity_300K_microohm_cm": null}, "ground_state": {"method": "r²SCAN", "program": "dft", "energy_above_hull_meV_per_atom": 0, "magnetic_order": "antiferromagnetic"}, "notes_on_the_results": {"notes": ["No value is given. PBEsol loses its moments, so the response would be of another state than the ground state's. Either state may be the real one.", "The remaining notes are on the crystal's structure and ground state.", "In its magnetic order, a distortion strains the crystal by up to 0.3%, which is averaged out in the structure that is given."]}, "run_times": {"this_property": ["PBEsol single point, 2 runs (10 atoms): 12 s (72 k-points, spin-polarised) and 18 s (560 k-points) on 4 vCPUs (AMD EPYC).", "PBEsol single point (10 atoms, 560 k-points, spin-polarised): 13 s on 16 vCPUs (AMD EPYC).", "PBEsol relaxation (10 atoms, 240 k-points, 5 steps): 29 s on 4 vCPUs (AMD EPYC).", "Together these used 7.4 vCPU-minutes."]}}